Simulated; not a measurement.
{"formula": "Au4In3Sb3", "space_group": "P3m1", "property": "Mössbauer parameters", "of": {"nucleus": "121Sb"}, "method": {"name": "r²SCAN", "program": "dft", "known_error": "In our tests its isomer shifts missed 16 measured ones by 0.5 mm/s on average, and its quadrupole couplings missed 83 measured ones of various elements, three of them Sb's, by 10% in the median."}, "notes": ["The parameters are for atoms at rest. Velocities are for the γ ray of 37.13 keV. The coupling is eQVzz, for the ground level's tabulated quadrupole moment Q of −543 mb (Stone, IAEA, INDC(NDS)-0833, 2021). A site's number counts its element's sites in the structure's order.", "The isomer shift is against InSb, from the density at the nucleus by a straight line that is fitted to the measured shifts of 16 sites. In our tests that line put InSb itself at +0.47 mm/s, and not at zero. How well it ranks similar crystals hasn't been tested.", "Spin–orbit coupling is left out, which can move the gradients at and beside Au, In and Sb. In our tests it moved some heavy elements' by next to nothing, and Bi's in Bi₂Se₃ by over half."], "caution": "Some of these results are doubtful; see the notes after them.", "structure": {"cell": {"a": 4.588, "c": 13.276}, "sites": [["Au", "1a", 0, 0, 0], ["Au", "1a", 0, 0, 0.2204], ["Au", "1b", "1/3", "2/3", 0.503], ["Au", "1b", "1/3", "2/3", 0.7194], ["In", "1a", 0, 0, 0.4332], ["In", "1a", 0, 0, 0.7834], ["In", "1b", "1/3", "2/3", 0.2904], ["Sb", "1b", "1/3", "2/3", 0.9305], ["Sb", "1c", "2/3", "1/3", 0.1274], ["Sb", "1c", "2/3", "1/3", 0.6022]], "relaxed_in": "r²SCAN", "starting_structure": "a calculated one, made by putting other elements into a structure from the Materials Project or the Crystallography Open Database and relaxing it with the learned potential PET-OMat"}, "values": {"sites": {"Sb1": {"isomer_shift_mm_per_s": -2.42, "quadrupole_coupling_mm_per_s": -4.15, "Vzz_1e21_V_per_m2": 9.47, "asymmetry": 0, "Vzz_axis": "along c (towards a neighbouring Au)"}, "Sb2": {"isomer_shift_mm_per_s": -3.89, "quadrupole_coupling_mm_per_s": -1.14, "Vzz_1e21_V_per_m2": 2.6, "asymmetry": 0, "Vzz_axis": "along c"}, "Sb3": {"isomer_shift_mm_per_s": -3.2, "quadrupole_coupling_mm_per_s": -0.34, "Vzz_1e21_V_per_m2": 0.77, "asymmetry": 0, "Vzz_axis": "along c"}}, "mean_isomer_shift_mm_per_s": -3.17}, "ground_state": {"method": "r²SCAN", "program": "dft", "energy_above_hull_meV_per_atom": 66, "magnetic_order": "none"}, "notes_on_the_results": {"notes": ["At Sb3, a coarser mesh of k-points changes the quadrupole coupling by 0.05 mm/s.", "By Löwdin's projections, Sb1's valence shell holds 1.78 s and 3.32 p electrons, of which the p orbital along the axis of Vzz holds 1.05 electrons, and the two across it 1.13 each on average; Sb2's valence shell holds 1.86 s and 3.31 p electrons, of which the p orbital along the axis of Vzz holds 1.05 electrons, and the two across it 1.13 each on average; Sb3's valence shell holds 1.80 s and 3.34 p electrons, of which the p orbital along the axis of Vzz holds 1.07 electrons, and the two across it 1.14 each on average. These counts move charge from anions to cations, so they compare only between sites with like neighbours, and to about 0.03 electron. In our tests an imbalance of under 0.2 electron followed the gradient poorly. In a few test crystals an s electron was worth about −19 mm/s of shift, and a p electron +1."]}, "run_times": {"this_property": ["r²SCAN single point with electric field gradients, 2 runs (10 atoms): 18 s (960 k-points) and 31 s (1,944 k-points) on 16 vCPUs (AMD EPYC).", "r²SCAN single point (10 atoms, 484 k-points): 69 s on 4 vCPUs (Intel Xeon).", "Together these used 18 vCPU-minutes."]}}